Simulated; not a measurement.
{"property": "capture of carriers at a defect's level", "host": "silicon", "formula": "Si", "space_group": "Fd-3m", "defect": "Sn on a site of Si next to an interstitial C", "symbol": "Sn_Si–C_i", "level": "(+1/0)", "series": ["Capture at the levels of Sn_Si–C_i in silicon", "Capture at the (+1/0) level of Sn_Si in silicon, alone and with a neighbouring defect", "Capture at the (+1/0) level of C_i in silicon, alone and with a neighbouring defect"], "method": "Every value is calculated by DFT, and not measured, in our plane-wave PAW DFT code. Each is under its method's name: the screened hybrid HSE06; DD-r²SCAN, which is r²SCAN with a share of 1/ε∞ = 0.089 of unscreened exact exchange; the middle-range hybrid HISS; or plain r²SCAN, whose gap is too narrow. The cell has 216 sites, on r²SCAN's lattice, with a shifted 2×2×2 k-mesh and smooth cutoffs centred on 390 eV (HSE06, DD-r²SCAN, HISS and r²SCAN). Each charge's start came from a search of many sites, shapes and spins in r²SCAN and HSE06, on an earlier build. HSE06 relaxed those starts. To find two states that a downhill path joins, one charge's structure is then given the other charge and relaxed. Each method relaxed both states at those spins, and followed each along the line through the minima, with closed shells kept unpolarised. Lower electronic states were searched for at both minima's structures, and not at the other points. The points take a looser SCF tolerance than the default, which moved a test's energy by under 0.2 meV. Where the carrier leaves its orbital on the defect, the difference of the two curves is extended as a straight line. Levels have Kumagai and Oba's correction (Phys. Rev. B 89, 195205), and count from that method's own band edges. Cross-sections follow Alkauskas, Yan and Van de Walle (Phys. Rev. B 90, 075202), on each method's anharmonic curves. All take HSE06's electron–phonon coupling with the bands within 26 meV of the edge, uncorrected for the cell's charge, and a point charge's Sommerfeld factor at HSE06's harmonic mean mass. That analysis is by our own code. There is no spin–orbit coupling, dispersion term, vibrational entropy or narrowing of the gap by vibrations.", "lab_check": {"result": "This kind missed most of the marks that were set before it was compared with measurements. Only its levels passed. The figures are HSE06's, mostly for Si, Ge and GaN, and no gate oxide or silicon nitride was checked.", "levels": "Passed in HSE06 and DD-r²SCAN, and missed in the other two. 55 of 57 were found, and missed by 0.13 eV on average (10% of the gap), and by up to 0.67. DD-r²SCAN's missed by 0.13, HISS's by 0.18 and r²SCAN's by 0.28. Differences within a host missed by 0.14 eV, which is 90% of their mean size, though those over 0.2 eV had the right sign in 93% of pairs. The only three in oxides (Ga₂O₃ and ZnO) were all about 0.4 eV too shallow (34 to 71% of their depth). HSE06's gaps of GaN and AlN are 8% too narrow, and the other hybrids' 5 to 16% too wide. Oxides' gaps may be further off.", "relaxation_energies": "Missed. 20 were too large by 0.17 eV on average (53% of the measured mean), as an offset and not a factor, and the other hybrids' were larger still. In GaN about 0.07 eV of that comes from how the measured ones are defined. Changes within a host were good to 28%, and those over 0.1 eV had the right sign in 96% of pairs. Ten phonon energies were 37% too low, largely as they leave out the ions beyond the cell.", "light": "Missed. All 16 energies were too low, by 0.45 eV on average (17%; DD-r²SCAN's missed by 12% and HISS's by 11%) and by up to 1.3 in ZnO, though changes over 0.2 eV within a host all had the right sign. Ten widths in GaN were within 11% on average, but their order was unreliable.", "cross_sections": "Missed badly. 30 of 44 got a value. The 16 that release under three times their relaxation energy were off by a median factor of 10, and by up to 10⁵. The other 14 were off by a median factor of about 6,000, and by up to 10¹⁰ or more, nearly all too low, as were all 7 at attractive centres.", "barriers": "Missed. The cross-sections' own had a value for only 11, which missed by 0.02 eV on average, or as much as their size. Of the 16 classical barriers on the curves, 8 were under 0.1 eV, and the rest were 0.12 to 2.3 eV. So a high barrier or a small cross-section here doesn't show that the real capture is slow."}, "known_error": "A random sample, of 69 levels of 25 defects, was repeated in HSE06 in a cell about twice as large, at one k-point. In gaps over 2 eV the levels moved by 0.3% of the gap on average, the relaxation energies by 1.5% of their mean and the barriers by 5% of theirs. In narrower gaps those were 1.3%, 7% and 27%, the last mostly in a few cases. Cross-sections typically moved under twofold, but at worst by over 10⁵ (in Ge). By the later, fuller set of those repeats, about one in nine distances between the minima, and one in seven Huang–Rhys factors, moved by 10% or more. Searching 26 crossings in all coordinates changed their barriers by about 20% of their mean, and lowered 5 by over 0.1 eV. In a small cell, VASP's HSE06 repeated 172 sums of the two relaxation energies to 0.3% of their mean in the wider gaps, and to 0.5% in the narrower. In one more it ended in another electronic state, and was 55% higher. A barrier that rests on an extended curve is rough. Searching 61 defects again, with three times the random moves, found a lower state at 7 of their 183 stable charges (4%).", "definitions": "Q is the mass-weighted distance along the straight line from the higher charge's minimum (x = 0) to the lower's (x = 1). A charge's relaxation energy is its energy at the other's structure above its own minimum. Its phonon energy is from the cell's curvature along Q about that minimum, and its Huang–Rhys factor counts the phonons in its relaxation. A barrier on the curves is the least classical energy at which the two states meet, with the carrier at its band's edge. Tunnelling or a crossing off the line can make a real activation energy far lower, and a repulsive centre's field adds to it. Marcus's is (released − λ)²/4λ, for the mean relaxation energy λ, where the two are within twofold. A capture is inverted if it releases more than the final charge's relaxation energy. Light's energies are vertical ones, between the level and that band's edge. They're given where they lie in the gap and both charges keep the carrier on the defect, and don't show that it glows. A width is at half height, for a Gaussian. It takes one vibration along the line for all those in the cell, and so is narrower than they would give wherever soft and stiff ones both take part. A cross-section is for direct capture by many phonons alone, into one final structure, and is the coefficient over √(3kT/m), with the density-of-states mass. It leaves out capture through excited or hydrogen-like states, other vibrations, Auger capture and light, so a real one can be far larger. The carrier is taken to be in its band, though many oxides trap holes by themselves. A host's atom between the sites, with an empty site beside it, has sometimes just swung aside by about 1 Å, with its bonds whole. A small v is a vacancy.", "band_gap_eV": {"HSE06": 1.14, "DD-r²SCAN": 1.15, "HISS": 1.42, "r²SCAN": 0.77}, "level_above_valence_band_eV": {"HSE06": 0.32, "DD-r²SCAN": 0.33, "HISS": 0.5, "r²SCAN": 0.13}, "distance_between_the_minima_u½Å": {"HSE06": 1.02, "DD-r²SCAN": 0.99, "HISS": 1.01, "r²SCAN": 0.93}, "longest_move_of_an_atom_Å": {"HSE06": 0.11, "DD-r²SCAN": 0.11, "HISS": 0.1, "r²SCAN": 0.1}, "states": [{"charge": 1, "net_spin_μB": 1, "structure_in_HSE06": "One C lies between the sites, with 3 Si at 1.77 to 1.83 Å. One Sn lies 0.31 Å from a 4-fold site of Si, with 5 Si at 2.55 to 3.26 Å. Those two atoms are 3.89 Å apart. Of the host's other atoms, these have drawn apart: Si–Si from 2.36 to 3.17 Å.", "relaxation_energy_eV": {"HSE06": 0.1, "DD-r²SCAN": 0.1, "HISS": 0.13, "r²SCAN": 0.08}, "phonon_energy_meV": {"HSE06": 29, "DD-r²SCAN": 29, "HISS": 33, "r²SCAN": 28}, "Huang_Rhys_factor": {"HSE06": 3.6, "DD-r²SCAN": 3.4, "HISS": 4.1, "r²SCAN": 2.9}}, {"charge": 0, "net_spin_μB": 0, "structure_in_HSE06": "One C lies between the sites, with 3 Si at 1.73 to 1.79 Å. One Sn lies 0.32 Å from a 4-fold site of Si, with 4 Si at 2.55 to 2.68 Å. Those two atoms are 3.87 Å apart.", "relaxation_energy_eV": {"HSE06": 0.11, "DD-r²SCAN": 0.1, "HISS": 0.14, "r²SCAN": 0.09}, "phonon_energy_meV": {"HSE06": 29, "DD-r²SCAN": 30, "HISS": 34, "r²SCAN": 29}, "Huang_Rhys_factor": {"HSE06": 3.7, "DD-r²SCAN": 3.5, "HISS": 4.1, "r²SCAN": 3.0}}], "electron_capture": {"reaction": "Sn_Si–C_i(+1) + e⁻ → Sn_Si–C_i(0)", "centre": "attractive", "energy_released_eV": {"HSE06": 0.82, "DD-r²SCAN": 0.82, "HISS": 0.92, "r²SCAN": 0.64}, "barrier_rests_on_an_extended_curve_in": "HSE06, DD-r²SCAN and r²SCAN", "barrier_on_the_curves_eV": {"HSE06": 1.28, "DD-r²SCAN": 1.36, "HISS": 1.19, "r²SCAN": 0.91}, "Marcus's_barrier_eV": {"HSE06": 1.21, "DD-r²SCAN": 1.27, "HISS": 1.15, "r²SCAN": 0.92}, "emitted_light_eV": {"HSE06": 0.71, "DD-r²SCAN": 0.72, "HISS": 0.78, "r²SCAN": 0.56}, "its_width_at_0_K_eV": {"HSE06": 0.13, "DD-r²SCAN": 0.13, "HISS": 0.16, "r²SCAN": 0.12}, "absorbed_light_that_frees_the_carrier_eV": {"HSE06": 0.92, "DD-r²SCAN": 0.92, "HISS": 1.05, "r²SCAN": 0.72}, "doubts_on_the_cross_section": "In HSE06 the capture releases over three times its relaxation energy, where one vibration gives far too little, and other routes usually take over. An attractive centre often captures much faster through its hydrogen-like states.", "direct_multiphonon_cross_section_at_300_K_cm²": {"HSE06": 1.5e-24, "DD-r²SCAN": "under 1e-24", "HISS": 7.2e-24, "r²SCAN": 7.1e-22}, "in_HSE06": {"coupling_eV_per_u½Å": 0.016, "coupling_taken_at": "Sn_Si–C_i(0)", "Sommerfeld_factor_at_300_K": 7.4, "coefficient_at_300_K_cm³_per_s": 3.1e-17, "cross_section_cm²": {"150 K": "under 1e-24", "450 K": 7.2e-23}}}, "hole_capture": {"reaction": "Sn_Si–C_i(0) + h⁺ → Sn_Si–C_i(+1)", "centre": "neutral", "energy_released_eV": {"HSE06": 0.32, "DD-r²SCAN": 0.33, "HISS": 0.5, "r²SCAN": 0.13}, "barrier_rests_on_an_extended_curve_in": "DD-r²SCAN and r²SCAN", "barrier_on_the_curves_eV": {"HSE06": 0.14, "DD-r²SCAN": 0.16, "HISS": 0.33, "r²SCAN": 0.01}, "Marcus's_barrier_eV": {"HSE06": 0.11, "DD-r²SCAN": 0.12, "HISS": 0.25, "r²SCAN": 0.01}, "emitted_light_eV": {"HSE06": 0.22, "DD-r²SCAN": 0.23, "HISS": 0.37}, "its_width_at_0_K_eV": {"HSE06": 0.13, "DD-r²SCAN": 0.12, "HISS": 0.15}, "absorbed_light_that_frees_the_carrier_eV": {"HSE06": 0.43, "DD-r²SCAN": 0.43, "HISS": 0.64, "r²SCAN": 0.22}, "doubts_on_the_cross_section": "In HSE06 the capture releases over three times its relaxation energy, where one vibration gives far too little, and other routes usually take over.", "direct_multiphonon_cross_section_at_300_K_cm²": {"HSE06": 6.9e-16, "DD-r²SCAN": 4.7e-16, "HISS": 1.9e-17, "r²SCAN": 8.8e-15}, "its_range_among_the_hybrids_in_decades": 1.6, "in_HSE06": {"coupling_eV_per_u½Å": 0.023, "coupling_taken_at": "Sn_Si–C_i(+1)", "Sommerfeld_factor_at_300_K": 1.0, "coefficient_at_300_K_cm³_per_s": 1.1e-08, "cross_section_cm²": {"150 K": 3.2e-16, "450 K": 1.2e-15}, "its_activation_energy_near_300_K_eV": 0.04}}, "agreement_between_methods": {"the_level_lies": {"in the gap's lower half": "HSE06, DD-r²SCAN, HISS and r²SCAN"}, "the_lower_barrier_on_the_curves_is": {"the hole's": "HSE06, DD-r²SCAN, HISS and r²SCAN"}, "the_electron's_capture_is": {"inverted": "HSE06, DD-r²SCAN, HISS and r²SCAN"}, "the_hole's_capture_is": {"inverted": "HSE06, DD-r²SCAN, HISS and r²SCAN"}, "range_of_λ_among_the_hybrids_as_percent_of_its_mean": 29}, "atoms_in_HSE06": {"orbital_that_takes_the_carrier": "By Löwdin's projections at x = 0.5 and one k-point, which can make like atoms differ, it has 48% on C1 (mostly p), and 6% on the half of the atoms that is furthest from the defect.", "bonds_and_near_distances_that_change_most_Å_from_+1_to_0": ["Si3–C1 1.831 → 1.785", "Si1–C1 1.774 → 1.734", "Si2–C1 1.823 → 1.791", "Si3–Sn1 2.694 → 2.676", "Si2–Si8 2.335 → 2.319", "Si7–Si2 2.335 → 2.319"], "columns": "atom | place at x = 0, in Å from the defect's middle | move to x = 1, in Å | moments at x = 0 and 1, in μB", "nearest_atoms": ["Sn1 | 1.31 -1.31 0.56 | -0.01 0.01 -0.03 | 0.00 0.00", "C1 | -1.31 1.31 -0.56 | 0.01 -0.01 -0.03 | 0.43 0.00", "Si1 | -0.95 0.95 1.13 | -0.07 0.07 -0.04 | 0.05 0.00", "Si2 | -2.55 2.55 -1.09 | 0.02 -0.02 -0.01 | 0.05 0.00", "Si3 | -0.11 0.11 -1.23 | -0.02 0.02 0.01 | 0.05 0.00", "Si4 | 0.04 -2.99 2.00 | 0.01 0.01 0.00 | 0.00 0.00", "Si5 | 2.99 -0.04 2.00 | -0.01 -0.01 0.00 | 0.00 0.00", "Si6 | 2.86 -2.86 -0.90 | 0.00 0.00 0.00 | 0.00 0.00", "Si7 | -1.18 3.99 -2.31 | -0.03 0.01 0.00 | 0.04 0.00", "Si8 | -3.99 1.18 -2.31 | -0.01 0.03 0.00 | 0.04 0.00", "Si9 | 1.59 1.28 -2.32 | 0.00 -0.03 0.01 | 0.03 0.00"]}, "curves_in_HSE06": {"columns": "x | Q in u½Å | the cell's energy in eV above its own minimum, of Sn_Si–C_i(+1) | of Sn_Si–C_i(0). Brackets mark a point that the curve leaves out, as one charge's electrons are changing their state there or before it, and a dash one that wasn't obtained.", "points": ["-5.14 | -5.26 | 2.579 | –", "-3.72 | -3.80 | 1.387 | (2.198)", "-2.41 | -2.47 | 0.595 | 1.200", "-1.17 | -1.19 | 0.140 | 0.496", "0.00 | 0.00 | 0.000 | 0.108", "0.25 | 0.26 | 0.007 | 0.061", "0.50 | 0.51 | 0.026 | 0.027", "0.75 | 0.77 | 0.058 | 0.007", "1.00 | 1.02 | 0.103 | 0.000", "2.14 | 2.19 | 0.464 | 0.141", "3.34 | 3.42 | (1.093) | 0.599", "4.59 | 4.69 | – | 1.397", "5.90 | 6.04 | – | 2.599"]}, "host_crystal": {"primitive_cell_Å": ["0.0000 2.7221 -2.7221", "-2.7221 -2.7221 0.0000", "0.0000 2.7221 2.7221"], "supercell_matrix": [[-3, -6, -3], [-3, 0, 3], [-3, 0, -3]], "nearest_image_Å": 16.3, "means_over_directions_in_HSE06": {"optical_permittivity": 11.22, "static_permittivity": 11.2}, "masses_of_one_band_and_valley_in_HSE06": {"electron": {"density_of_states": 0.32, "harmonic_mean": 0.26}, "hole": {"density_of_states": 0.57, "harmonic_mean": 0.22}}}, "run_times": ["HSE06 relaxation and search for lower electronic states in our DFT code, 3 runs (217 atoms): 36 to 52 s each on one H100.", "HSE06 in our DFT code: both charges' relaxations, the points of both curves, and the searches for lower electronic states (217 atoms): 363 s on one H100.", "HSE06 relaxation of the perfect supercell, and band edges in the primitive cell, in our DFT code (216 atoms): 16 s on one H200.", "HSE06 electron–phonon couplings with the band edges in our DFT code (217 atoms): 349 s on one H100.", "DD-r²SCAN in our DFT code: both charges' relaxations, the points of both curves, and the searches for lower electronic states (217 atoms): 464 s on one H100.", "DD-r²SCAN relaxation of the perfect supercell, and band edges in the primitive cell, in our DFT code (216 atoms): 20 s on one H200.", "HISS in our DFT code: both charges' relaxations, the points of both curves, and the searches for lower electronic states (217 atoms): 499 s on one H100.", "HISS relaxation of the perfect supercell, and band edges in the primitive cell, in our DFT code (216 atoms): 29 s on one H200.", "r²SCAN in our DFT code: both charges' relaxations, the points of both curves, and the searches for lower electronic states (217 atoms): 2,758 s on 32 vCPUs (AMD EPYC 9755).", "r²SCAN relaxation of the perfect supercell, and band edges in the primitive cell, in our DFT code (216 atoms): 44 s on 32 vCPUs (AMD EPYC)."]}